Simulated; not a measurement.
{"material": "amorphous Mo₅₀Nb₃₂Ni₁₈", "nominal_atomic_percent": {"Mo": 50.0, "Nb": 32.0, "Ni": 18.0}, "how_its_cells_were_made": "The learned potential PET-MAD-S 1.6 cooled 6 melts of about 100 atoms (starting temperature 2000 to 2200 K) at 16 to 18 K/ps, with its pressure corrected to DFT's, to 45% of their starting temperature, and then to 300 K in a few ps. VASP, in r²SCAN at one k-point, without spin, then relaxed each glass's atoms and volume at 0 K. So fast a quench leaves more disorder than a real glass has, and the composition may really crystallise or unmix.", "cell": "Number 6 of 6. One cell's values scatter about the glass's.", "atoms_in_the_cell": {"Mo": 50, "Nb": 32, "Ni": 18}, "structure": {"method": "A learned potential's quench, relaxed in r²SCAN by VASP.", "cubic_cell_side_angstrom": 11.644, "positions_angstrom": {"Mo": [[9.59, 0.52, 6.37], [1.21, 6.38, 4.01], [11.39, 3.57, 3.23], [2.21, 2.16, 7.07], [6.61, 6.36, 2.66], [9.68, 5.77, 3.19], [5.15, 6.55, 0.58], [8.01, 3.54, 2.17], [1.72, 4.3, 5.54], [9.42, 8.27, 9.93], [4.14, 2.05, 9.61], [2.24, 6.77, 0.0], [9.93, 6.35, 7.88], [3.37, 10.9, 6.41], [8.31, 5.43, 9.73], [3.0, 6.32, 7.3], [5.03, 8.62, 2.92], [9.26, 10.99, 11.0], [0.68, 3.65, 0.5], [10.64, 8.98, 7.11], [6.54, 7.21, 10.08], [11.29, 8.51, 0.02], [4.37, 9.0, 0.35], [1.77, 1.53, 4.48], [8.71, 10.51, 8.28], [9.86, 4.23, 0.65], [6.47, 1.9, 3.2], [4.94, 8.34, 7.49], [4.27, 10.57, 9.11], [6.89, 4.65, 0.09], [11.5, 1.63, 8.13], [11.22, 1.56, 10.97], [5.34, 11.11, 2.33], [6.71, 3.18, 9.01], [4.53, 11.52, 11.46], [3.8, 7.72, 9.66], [8.45, 2.3, 11.2], [9.64, 9.89, 1.63], [0.42, 4.53, 7.75], [0.97, 9.01, 4.9], [6.43, 3.03, 5.99], [3.61, 4.27, 0.27], [2.09, 9.6, 10.76], [4.09, 3.99, 7.39], [0.39, 11.11, 0.39], [0.32, 6.08, 1.62], [5.17, 4.15, 2.56], [3.34, 8.17, 5.02], [7.36, 0.12, 0.77], [3.33, 6.54, 2.39]], "Nb": [[10.3, 10.15, 4.42], [10.0, 1.16, 1.77], [5.59, 2.36, 0.43], [11.36, 10.49, 9.26], [8.01, 11.16, 3.43], [6.66, 0.63, 9.78], [5.73, 9.85, 5.21], [2.06, 9.12, 7.67], [2.35, 3.93, 2.83], [2.12, 0.3, 9.14], [7.22, 9.01, 1.04], [2.52, 1.71, 0.27], [1.77, 3.28, 9.62], [0.63, 11.41, 6.29], [4.85, 4.95, 9.74], [10.31, 3.61, 9.53], [10.62, 5.04, 5.5], [8.88, 6.8, 0.89], [0.68, 7.58, 9.1], [11.16, 5.93, 10.64], [7.41, 4.9, 4.66], [6.32, 5.6, 7.37], [2.99, 10.72, 3.8], [8.17, 8.16, 3.74], [9.08, 2.54, 4.43], [8.85, 3.56, 7.17], [6.62, 9.7, 10.05], [7.66, 8.05, 7.69], [1.67, 8.72, 2.0], [4.09, 2.87, 4.82], [4.3, 5.66, 4.84], [5.02, 1.21, 7.28]], "Ni": [[8.5, 6.66, 5.84], [0.7, 6.92, 6.53], [2.24, 5.58, 9.51], [11.41, 2.59, 5.87], [9.38, 1.12, 9.1], [10.99, 0.99, 4.15], [10.9, 8.09, 2.76], [3.77, 1.49, 2.51], [0.52, 10.87, 2.92], [6.16, 7.35, 5.25], [8.21, 9.94, 5.87], [6.36, 10.62, 7.5], [10.51, 7.56, 5.02], [0.94, 1.46, 2.12], [2.7, 11.01, 1.42], [7.12, 0.53, 5.48], [4.82, 0.59, 4.67], [7.58, 1.28, 7.58]]}}, "density": {"method": "The volume that VASP's r²SCAN gave after the learned potential's quench.", "known_error": "Against 31 measured amorphous metals it was 3% high on average, and its root-mean-square error in a change was 9%.", "g_per_cm3": 9.29}, "resistivity": {"method": "Calculated by the Kubo–Greenwood formula, in r²SCAN without spin, by our plane-wave PAW DFT code, at 500 eV on a shifted 3×3×3 mesh. The formula's delta function is broadened to a half-width of 0.1 eV at 1/e of its height. The conductivity is averaged over the axes. The structure is VASP's relaxed one, with no thermal motion, so the temperature enters only by the Fermi function. Spin–orbit coupling, localisation beyond the cell, and a real sample's impurities, voids and surfaces are left out.", "known_error": "It narrowly missed our bar on 93 measured amorphous metals with under 40% of Mn, Fe and Co. It was about 10% low on average, and the root-mean-square error of the logarithm was 26% (32% among films), against 53% for one constant. By a split made afterwards, the 71 that are based on transition metals give 21% against 28%, with 83% of clearly different pairs in the right order, where our bar is 85%. All ten that measure over 300 µΩ cm came out at 0.4 to 0.7 of that. Only one of the 93 held nitrogen, and none was a boride or phosphide of an early transition metal.", "cautions": ["Some of these results are doubtful; see the notes after them."], "at_300_k_microohm_cm": 113.0, "at_other_broadenings_microohm_cm": {"0.05 eV": 114.0, "0.2 eV": 113.0, "0.4 eV": 109.0}, "notes_on_the_results": {"cautions": ["In this cell, Bragg reflections are stronger than in most of our glasses, and such partial order can lower the resistivity.", "Among the checked alloys that were calculated at 100 to 200 µΩ cm, one constant did as well as this method (22%), so a small difference from another such alloy may not be real."]}}, "density_of_states": {"method": "Our sums over the same levels, in r²SCAN without spin, by our plane-wave PAW DFT code, each broadened by exp(−x²/s²) with s = 0.15 eV, and counting both spins.", "known_error": "It wasn't checked against measurements. A measured Sommerfeld coefficient is larger than the bare one, by the electrons' coupling to vibrations and spins.", "at_the_fermi_level_per_ev_and_atom": 0.86}, "run_times": ["r²SCAN ground state and Kubo–Greenwood sums in our DFT code (100 atoms): 382 s on 16 vCPUs (AMD EPYC)."]}